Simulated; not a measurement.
{"title": "A matched pair for the selective deposition of Ru: Ru(EtCp)₂, with no inhibitor, on Ru(0001) and on fluorinated Si₃N₄", "precursor": "Ru(EtCp)₂ [bis(ethylcyclopentadienyl)ruthenium]", "co-reactant": "H₂ [hydrogen]", "series": ["Selective deposition: each precursor, with no inhibitor, on two surfaces. The first is bare Ru(0001), and the second is amorphous Si₃N₄ with 4.3 F and 4.3 NH per nm²", "Selective deposition: Ru(EtCp)₂ [bis(ethylcyclopentadienyl)ruthenium], with no inhibitor, on two surfaces. The first is bare Ru(0001), and the second is each member in turn"], "method": "Plane-wave PAW DFT, on periodic slabs. Learned potentials quenched any glass and proposed the poses and paths, and r²SCAN+rVV10 refined the lowest, so it gives the structures, bond lengths and charges. The other functionals' energies are single points on those structures, with hybrids only where the slab has a gap. A lower pose or path may exist, and only a few sorts of first reaction were searched.", "known_errors": "Such calculations failed our test of whether they predict a measured selectivity. A kinetic rule, which we fixed beforehand, turned their energies into a call of growth on one surface, on the other, or with no selectivity. It was right for 22 of 50 published cases (44%), where always saying “no selectivity” is right for 25. Of the 25 selective cases it got 6 and had 3 backwards, and it called 9 of the other 25 selective. Where all the functionals agreed it was right for 19 of 38. On 24 further cases it got 11, as does that same guess. This tests the slabs, the energies and that rule together, and says nothing of any one energy's accuracy. The simpler comparisons of rates that are given here weren't tested themselves, and neither they nor the methods' agreement should be read as a forecast of whether or where a film grows. Each surface is one small, ideal patch, which is taken to stay as it is. A rate is that of the most reactive site that was found, however scarce, so a face with few such sites can seem as reactive as one with many. Steps, grain boundaries, dirt, later reactions, the precursor's decomposition in the gas and the growth of nuclei are left out, so a ratio of first steps' rates isn't a film's selectivity. This method's transition states missed our check against measurements: r²SCAN+rVV10 put 18 of 19, mostly of small molecules on silicon and metals, lower against the gas than experiments do, and was off by 0.38 eV on average (76% of their mean size, or 3.7 decades in a rate at 250 °C), and rev-vdW-DF2 by 0.30 eV (59%). A second check judged r²SCAN+rVV10's mean errors by pass marks that we fixed beforehand. Its measurements are mostly of small molecules, and its desorptions mostly of weakly bound ones, near 200 K. The 55 free-energy barriers to desorption from metals were 22% off, mostly too high, which passes, but is no better than guessing one value for all (rev-vdW-DF2 was 30% off, mostly too low, and misses). Without Au and Ag r²SCAN+rVV10's error is 32%, which would miss. The 31 on bare oxides and graphite were 18% off, which passes (rev-vdW-DF2 was 29% off, and misses). The 20 prefactors of desorption were 1.5 decades off, mostly too high, which only just passes, but is no better than guessing one value for all. The 16 free-energy barriers to a first reaction on metals were 26% off, mostly too low, which misses (rev-vdW-DF2 was 26% off, mostly too low, and misses). The 14 free-energy barriers to a layer's decomposition on metals were 51% off, mostly too high, which misses, and is no better than guessing one value for all (rev-vdW-DF2 was 50% off, and misses). The worst was four times too high, in a perfect layer that left its fragments no free site, and 3 more layers gave no value. The 10 chances that a precursor reacts at a collision were 4.2 decades off, too high in 8, which misses, and is no better than guessing one value for all (rev-vdW-DF2 was 4.0 decades off, too high in 8, and misses). About half of those references are our estimates from the dose that saturates a face, whereas the calculation is for its best site. The 12 chances that H₂ or CH₄ reacts at a collision with a metal were 1.6 decades off, too high in 12, which passes (rev-vdW-DF2 was 1.0 decades off, too high in 10, and passes). The 43 full layers' densities were 27% off, which misses. On metals the outcome was right for 42 of 43 molecules that react on heating, and 18 of 27 that leave whole, which misses. Another 5 of its slowest cases hadn't ended. No rate was checked for a precursor of Mo, Ru or Hf, on a native oxide, or for any precursor on a layer. The fluorinated Si₃N₄ slab isn't in its lowest form. The values here count from the slab as it was prepared, unless they say otherwise.", "definitions": "Energies are electronic ones, in eV, with no zero-point term. A binding energy, a top and a reaction energy count from the surface and the molecule apart, and are negative where they lie lower. A reaction's top is its highest saddle, or what stands in for one, and its products may lie higher still. Its barrier is that top above the whole molecule's bound state, as it's given. No barrier was searched between that state and the gas or a path's start, so the desorption barrier is taken as the binding's size. A reaction's values are those of the site where its path was followed, and its product may lie lower at another. A table of the fastest reaction's rates takes each method's own fastest at each temperature. A star marks what is bound to the surface, and ·H a molecule or ligand that has taken up a hydrogen.", "rates": {"about": "Rates are by transition-state theory, from each named method's energies on r²SCAN+rVV10's structures, with a value for each temperature. The spread is the range of the methods' logarithms. rev-vdW-DF2 and optB88-vdW are close kin, so their agreement shows little. Gases are ideal, with their translation, rigid rotation, symmetry number and spin. Calculated vibrations are r²SCAN+rVV10's harmonic ones, of the whole molecule and of the surface's light atoms that it engages. A small imaginary one counts as real, and any under 50 cm⁻¹ is raised to that. Estimated vibrations come from a rule of ours, which turns a gas's rigid motions into soft vibrations and is fitted to calculated ones, so their prefactors are only typical ones. On 919 calculated states, most of them outside that fit, it misses the free energy's thermal part by 12% on average (about 13-fold in a rate at 280 °C), and by far more with bulky ligands, so it's shifted to match a like calculated state where there is one. Every site is taken to cover 0.2 nm², to match the calculated one, to ignore its neighbours and to trap each molecule that strikes it while it's empty. Desorption follows from that by detailed balance. “At once” marks a constant over kT/h, about 10¹³ s⁻¹, where this theory fails and no spread is given. A reaction's rate is how fast an unreacted site is converted for good, if that were its only reaction. A product can fall back until its by-product leaves, or until a further step uses it up, which is assumed to take a second. Only the time that a site spends unreacted is counted, so a rate can exceed that step's. An H atom that splits off an arriving molecule on a metal is assumed not to return. The rate includes the wait for a molecule, so it can't exceed the collisions, and methods that all reach that limit may still differ on the barrier. Tunnelling, other conformers and a weakly bound molecule's free gliding are left out, so the spread isn't the whole error. These are single steps on an ideal face, and not rates of growth.", "celsius": [150, 250, 350], "pressures_Pa": {"precursor": 10, "co-reactant": 100}}, "surfaces": {"Ru(0001)": {"is": "bare Ru(0001)", "work_function_eV": {"r²SCAN+rVV10": 5.15}}, "fluorinated Si₃N₄": {"is": "amorphous Si₃N₄ with 4.3 F and 4.3 NH per nm²", "note": "This is one patch of 1.2 nm² of one glass, whose sites differ from each other and from other patches'. Its top has tetrahedra that share an edge, which may be unusually reactive.", "slab's_band_edges_from_the_vacuum_eV": {"r²SCAN+rVV10": {"highest_filled": -6.24, "lowest_empty": -2.17}, "HSE06-D3(BJ)": {"highest_filled": -6.92, "lowest_empty": -1.94}}}}, "precursor_on_the_clean_surfaces": {"Ru(0001)": {"cell": "1.01 nm², 64 atoms before the gas, 3×3 k-points and 510 eV", "doubts": ["Some of these results are doubtful; see the notes after them."], "whole_molecule": {"held_by": "3 bonds between its Ru and the face's Ru and 5 bonds between its C and the face's Ru", "shortest_distances_Å": {"its Ru to the face's Ru": 2.56, "its C to the face's Ru": 2.14}, "its_most_stretched_bond": "Ru–C, by 114%", "bader_charge_of_the_bound_molecule_e": -0.38, "binding_energy_eV": {"r²SCAN+rVV10": -3.15, "rev-vdW-DF2": -2.7, "optB88-vdW": -2.62, "spread": "0.53 eV (17%)"}, "vibrations": "calculated", "desorption": {"log10_prefactor_per_second_at_250_C": 18.1, "log10_rate_constant_per_second": {"r²SCAN+rVV10": [-20.3, -13.0, -8.0], "rev-vdW-DF2": [-15.0, -8.6, -4.3], "optB88-vdW": [-14.0, -7.9, -3.7], "spread": [6.3, 5.1, 4.3]}}}, "fastest_reaction_by_r²SCAN+rVV10_at_250_C": {"equation": "Ru(EtCp)₂ → C₁₄H₁₇Ru* + H*, by C–H scission", "doubts": ["Its top is the highest structure on the lowest way through all that DFT's search calculated, and may be no true saddle.", "Some of these results are doubtful; see the notes after them."], "sort": "scission of one of its C–H bonds", "lengths_at_its_top_Å": {"C–H, parting": 1.44}, "bader_charge_of_the_gas's_atoms_at_its_end_e": -0.59, "barrier_eV": {"r²SCAN+rVV10": 0.21, "rev-vdW-DF2": 0.18, "optB88-vdW": 0.22, "spread": "0.04 eV (19%)"}, "reaction_energy_eV": {"r²SCAN+rVV10": -3.94, "rev-vdW-DF2": -3.44, "optB88-vdW": -3.31, "spread": "0.63 eV (16%)"}, "vibrations": "calculated", "log10_prefactor_per_second_at_250_C": 13.0, "notes_on_the_results": {"doubts": ["An approximate top stands in for its transition state, so its rate is rough.", "On its path the molecule comes near its periodic image, so the values include that contact."]}}, "log10_rate_of_the_fastest_reaction_per_site_per_second": {"r²SCAN+rVV10": [4.2, 4.1, 4.1], "rev-vdW-DF2": [4.2, 4.1, 4.1], "optB88-vdW": [4.2, 4.1, 4.1], "spread": [0.0, 0.0, 0.0]}, "other_reactions": [{"equation": "Ru(EtCp)₂ → Ru(EtCp)* + EtCp*", "no_result": "DFT followed it, but its top, its product or its rate was unsound, so its values are left out. As calculated it wasn't clearly faster than those that are given, though it might be."}], "notes_on_the_results": {"doubts": ["The bound molecule comes within 2.3 Å of its periodic image, so its energy includes that contact.", "The bound molecule has a bond far longer than in the gas (Ru–C, by 114%), so it's only loosely called whole. Its binding, and the barriers that count from it, are those of a molecule that has already opened or partly come apart."]}}, "fluorinated Si₃N₄": {"cell": "1.16 nm², 95 atoms before the gas, 1×1 k-points and 570 eV", "doubts": ["Some of these results are doubtful; see the notes after them."], "whole_molecule": {"held_by": "no bond or hydrogen bond, going by distances", "shortest_distances_Å": {"its H to the face's F": 2.35}, "bader_charge_of_the_bound_molecule_e": 0.03, "binding_energy_eV": {"r²SCAN+rVV10": -0.87, "rev-vdW-DF2": -0.76, "optB88-vdW": -1.07, "HSE06-D3(BJ)": -1.0, "ωB97M-V": -0.98, "spread": "0.31 eV (36%)"}, "vibrations": "calculated", "desorption": {"log10_prefactor_per_second_at_250_C": 17.3, "log10_rate_constant_per_second": {"r²SCAN+rVV10": [8.2, 10.0, 11.1], "rev-vdW-DF2": [9.5, 11.0, 12.0], "optB88-vdW": [5.8, 8.0, 9.5], "HSE06-D3(BJ)": [6.7, 8.8, 10.1], "ωB97M-V": [6.9, 8.9, 10.2], "spread": [3.7, 3.0, 2.5]}}}, "fastest_reaction_by_r²SCAN+rVV10_at_250_C": {"equation": "N–H* + Ru(EtCp)₂ → N–Ru(EtCp)* + EtCpH", "sort": "exchange of its EtCp with the face's N–H", "lengths_at_its_top_Å": {"N–H, parting": 1.38, "H–C, forming": 1.33, "Ru–N, forming": 2.18}, "barrier_eV": {"r²SCAN+rVV10": 2.55, "rev-vdW-DF2": 2.46, "optB88-vdW": 2.45, "HSE06-D3(BJ)": 2.71, "ωB97M-V": 2.9, "spread": "0.45 eV (18%)"}, "reaction_energy_with_the_by_product_in_the_gas_eV": {"r²SCAN+rVV10": 2.42, "rev-vdW-DF2": 2.34, "optB88-vdW": 2.11, "HSE06-D3(BJ)": 2.35, "ωB97M-V": 2.48, "spread": "0.37 eV (15%)"}, "desorption_barrier_of_the_by_product_eV": {"r²SCAN+rVV10": 1.8, "rev-vdW-DF2": 1.72, "optB88-vdW": 1.8, "HSE06-D3(BJ)": 1.68, "ωB97M-V": 1.73, "spread": "0.12 eV (7%)"}, "vibrations": "calculated", "log10_prefactor_per_second_at_250_C": 12.9}, "log10_rate_of_the_fastest_reaction_per_site_per_second": {"r²SCAN+rVV10": [-22.8, -17.8, -14.3], "rev-vdW-DF2": [-22.2, -17.2, -14.0], "optB88-vdW": [-19.1, -14.8, -11.8], "HSE06-D3(BJ)": [-22.4, -17.3, -14.1], "ωB97M-V": [-23.9, -18.8, -15.7], "spread": [4.8, 4.0, 3.9]}, "other_reactions": [{"equation": "Ru(EtCp)₂ → Ru(EtCp)* + EtCp*, opening one of the face's Si–N bonds", "r²SCAN+rVV10": {"reaction_energy_eV": 1.86}, "notes_on_the_results": {"doubts": ["At 250 °C its product mostly falls back."]}}], "notes_on_the_results": {"doubts": ["The bound molecule comes within 2.4 Å of its periodic image, so its energy includes that contact."]}}}, "co_reactant_on_the_clean_surface": {"Ru(0001)": {"cell": "1.01 nm², 64 atoms before the gas, 3×3 k-points and 510 eV", "doubts": ["Some of these results are doubtful; see the notes after them."], "whole_molecule": {"held_by": "2 bonds between its H and the face's Ru", "shortest_distances_Å": {"its H to the face's Ru": 1.7}, "its_most_stretched_bond": "H–H, by 28%", "bader_charge_of_the_bound_molecule_e": -0.07, "binding_energy_eV": {"r²SCAN+rVV10": -0.68, "rev-vdW-DF2": -0.51, "optB88-vdW": -0.43, "spread": "0.25 eV (37%)"}, "vibrations": "calculated", "desorption": {"log10_prefactor_per_second_at_250_C": 14.7, "log10_rate_constant_per_second": {"r²SCAN+rVV10": [7.1, 8.5, 9.5], "rev-vdW-DF2": [9.1, 10.2, 10.9], "optB88-vdW": [10.1, 11.0, 11.6], "spread": [3.0, 2.5, 2.1]}}}, "fastest_reaction_by_r²SCAN+rVV10_at_250_C": {"equation": "H₂ → H* + H*", "doubts": ["Some of these results are doubtful; see the notes after them."], "sort": "scission of its H–H bond", "lengths_at_its_top_Å": {"H–H, parting": 1.17}, "bader_charge_of_the_gas's_atoms_at_its_end_e": -0.56, "barrier_eV": {"r²SCAN+rVV10": 0.02, "rev-vdW-DF2": 0.03, "optB88-vdW": 0.04, "spread": "0.02 eV"}, "top_eV": {"r²SCAN+rVV10": -0.66, "rev-vdW-DF2": -0.48, "optB88-vdW": -0.38, "spread": "0.28 eV (42%)"}, "reaction_energy_eV": {"r²SCAN+rVV10": -1.38, "rev-vdW-DF2": -1.17, "optB88-vdW": -1.04, "spread": "0.34 eV (25%)"}, "vibrations": "calculated", "notes_on_the_results": {"doubts": ["By r²SCAN+rVV10 at 250 °C its H could return within a second, so its rate holds only if that H is carried off."]}}, "log10_rate_of_the_fastest_reaction_per_site_per_second": {"r²SCAN+rVV10": [6.3, 6.2, 6.2], "rev-vdW-DF2": [6.3, 6.2, 6.2], "optB88-vdW": [6.3, 6.2, 6.2], "spread": [0.0, 0.0, 0.0]}, "notes_on_the_results": {"doubts": ["The bound molecule has a bond far longer than in the gas (H–H, by 28%), so it's only loosely called whole."]}}}, "comparison": {"about": "These are calculated steps on ideal slabs, and no forecast of whether or where a film grows, even where the methods agree. A rule that we built on such steps called 22 of 50 published cases of selective deposition rightly (44%), where always saying “no selectivity” gets 25. What follows comes from the same states as the rates above. The precursor's uptake is how often an empty site gains it for at least a second. Where the bound molecule stays that long, every collision is assumed to count, less any that a calculated saddle before that state turns back. Otherwise it's the collisions times the chance of its likeliest reaction that leaves its central atom there. It has a range where a product can fall back or carry that atom off, or where the whole molecule, if it ignored its neighbours, would fill most sites but leaves within a second, as the further step that uses that state up takes a second or no time. Where r²SCAN+rVV10 has a by-product leave within that second, its calculated exit is the further step, and gives no range.", "log10_of_the_precursor's_uptake_on_Ru(0001)_over_that_on_fluorinated Si₃N₄": {"r²SCAN+rVV10": ["24.2 to 27.0", 22.0, 18.4], "rev-vdW-DF2": ["24.3 to 26.4", 21.3, 18.1], "optB88-vdW": ["20.5 to 23.3", 19.0, 15.9], "spread": [3.8, 3.0, 2.5]}, "at_250_C": "By r²SCAN+rVV10, on Ru(0001) the precursor binds by 3.2 eV and stays, and is assumed to be taken up at every collision, which is an upper limit, as any barrier on its way in is left out. On Ru(0001) its bound state already has a bond far longer than in the gas, and so is partly reacted. On fluorinated Si₃N₄ the precursor is taken up by reacting (N–H* + Ru(EtCp)₂ → N–Ru(EtCp)* + EtCpH), at under 10^-10 s⁻¹. Its calculated uptake is at least tenfold faster on Ru(0001) by all 3 methods."}}